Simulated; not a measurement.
{"material": "amorphous Zn₆₇In₂₀Ga₁₃ oxide", "nominal_atomic_percent": {"Ga": 6.0, "In": 9.24, "O": 53.81, "Zn": 30.95}, "how_its_cells_were_made": "The learned potential PET-MAD-S 1.6 cooled 6 melts of about 102 atoms (starting temperature 2800 to 3300 K) at 61 to 73 K/ps, with its pressure corrected to DFT's, to 45% of their starting temperature, and then to 300 K in a few ps. VASP, in r²SCAN+rVV10 without spin, then relaxed each glass's atoms and volume at 0 K. Springs kept the hot anions from pairing. So fast a quench leaves more disorder than a real glass has, and the composition may really crystallise or unmix.", "cell": "Number 3 of 6. One cell's values scatter about the glass's.", "atoms_in_the_cell": {"Ga": 6, "In": 10, "O": 56, "Zn": 32}, "structure": {"method": "A learned potential's quench, last relaxed in r²SCAN+rVV10 by our DFT code.", "cubic_cell_side_angstrom": 10.903, "positions_angstrom": {"Ga": [[2.69, 3.58, 0.86], [2.33, 1.06, 2.11], [4.11, 9.66, 9.29], [8.62, 3.64, 5.92], [3.43, 8.84, 1.32], [6.5, 7.27, 2.6]], "In": [[0.48, 9.11, 10.06], [8.35, 6.51, 0.23], [5.53, 7.2, 8.71], [0.49, 7.5, 4.85], [10.86, 10.35, 7.04], [0.17, 5.27, 9.88], [4.51, 10.24, 3.81], [7.74, 1.52, 1.22], [9.24, 9.49, 1.46], [9.95, 1.3, 3.96]], "O": [[10.65, 8.45, 3.14], [5.69, 0.73, 0.63], [1.76, 2.63, 8.26], [6.74, 0.5, 7.99], [4.22, 0.48, 8.75], [7.5, 5.76, 1.99], [6.98, 7.29, 7.19], [0.85, 0.89, 3.11], [10.38, 3.94, 6.1], [2.13, 6.21, 4.57], [10.31, 3.17, 10.14], [3.68, 0.23, 5.73], [3.94, 6.09, 9.32], [7.62, 3.81, 7.49], [5.26, 6.17, 3.53], [9.68, 9.25, 8.57], [7.15, 2.79, 10.45], [0.18, 10.31, 0.82], [1.05, 10.84, 8.84], [4.19, 8.39, 4.85], [2.68, 7.19, 1.7], [7.34, 7.8, 4.23], [8.33, 1.96, 5.22], [5.7, 8.93, 9.84], [5.3, 2.89, 5.42], [2.24, 3.5, 5.21], [8.17, 10.72, 0.1], [10.49, 5.8, 3.66], [0.12, 1.06, 5.78], [6.63, 2.62, 2.7], [1.43, 3.61, 2.18], [5.11, 8.85, 2.15], [4.48, 3.94, 0.96], [2.75, 10.08, 2.5], [7.72, 4.71, 4.69], [2.86, 9.33, 10.58], [3.81, 8.51, 7.83], [8.92, 9.93, 6.04], [9.74, 6.99, 6.05], [7.46, 8.26, 1.29], [4.79, 3.33, 8.86], [6.86, 5.85, 9.8], [6.25, 10.78, 4.83], [9.98, 7.84, 0.38], [8.61, 10.83, 2.98], [9.6, 5.83, 8.62], [1.25, 7.19, 9.7], [10.1, 5.3, 0.83], [1.22, 8.81, 6.3], [9.32, 1.31, 8.28], [9.28, 2.65, 2.35], [2.57, 1.75, 0.42], [1.77, 5.49, 7.47], [3.87, 1.45, 3.12], [4.92, 5.52, 6.33], [2.06, 4.64, 10.43]], "Zn": [[3.05, 9.31, 6.18], [3.03, 5.17, 5.98], [8.39, 10.65, 9.13], [3.52, 6.97, 3.5], [8.55, 2.94, 9.14], [7.97, 4.1, 2.75], [5.71, 4.29, 10.38], [5.58, 3.75, 7.18], [4.99, 2.23, 1.7], [2.99, 4.18, 8.69], [6.3, 9.75, 0.6], [2.57, 1.21, 9.36], [7.85, 9.69, 4.42], [5.76, 1.5, 9.59], [10.73, 6.77, 1.96], [6.54, 1.73, 4.39], [0.81, 9.91, 2.64], [10.75, 5.6, 7.02], [8.21, 0.74, 6.72], [8.74, 6.38, 4.44], [5.23, 0.34, 6.85], [3.48, 2.08, 4.97], [0.14, 1.73, 9.13], [2.81, 6.47, 10.84], [5.73, 7.27, 5.5], [7.82, 5.67, 8.01], [5.69, 4.63, 4.57], [10.61, 3.42, 1.22], [0.96, 2.65, 6.47], [8.72, 8.27, 7.15], [1.14, 4.55, 3.87], [2.46, 7.15, 8.17]]}}, "density": {"method": "The volume that VASP's r²SCAN+rVV10 gave after the learned potential's quench.", "known_error": "It was 4% from the measured density (root mean square) in 45 oxide glasses and dense films.", "g_per_cm3": 5.84}, "thermal_conductivity": {"method": "Calculated by the harmonic theory of Allen and Feldman, in r²SCAN+rVV10 without spin, by our plane-wave PAW DFT code. That relaxed the cell's atoms again at its volume, to 0.003 eV/Å, and found its force constants by perturbation theory, at 500 eV and Γ. They were interpolated to 4×4×4 wavevectors, with the long-ranged forces of the Born charges. A mode's diffusivity sums its couplings to the others by the heat flux, and we gave that sum's delta function a Gaussian's standard deviation of 0.89 meV, which is four spacings of the lower half of the modes. The modes have Bose–Einstein statistics, and the structure is frozen at every temperature. Anharmonicity, the long free paths of sound waves, any electrons' heat and a film's interfaces are left out.", "known_error": "It usually reads low, and it failed its check on films. For about 55 bulk oxide glasses at room temperature, it gave a median 0.8 of the measured value, and 0.65 to 1.1 for eight in ten. About a quarter of those were measured as diffusivities, which we multiplied by our own heat capacities. For 19 oxide and nitride films the median was 0.8 too, but that range was 0.5 to 1.6, and it predicted the changes between one laboratory's films no better than assuming none. In–Zn and In–Ga–Zn oxides read 0.45 to 0.75, and no oxide of Hf or Zr could be checked. Other temperatures are nearly unchecked, and the cold values can be much lower still, as Si₃N₄'s was at 100 K.", "at_300_k_w_per_m_k": 0.795, "along_x_y_and_z_at_300_k_w_per_m_k": [0.81, 0.802, 0.773], "by_temperature_w_per_m_k": {"100 K": 0.485, "150 K": 0.614, "200 K": 0.699, "250 K": 0.756, "300 K": 0.795, "400 K": 0.841, "500 K": 0.866, "600 K": 0.88}}, "dielectric_response": {"method": "Perturbation theory in r²SCAN+rVV10 by our DFT code, on a shifted 2×2×2 mesh, with the ions' part from the harmonic modes at Γ. One soft mode can dominate that part in a cell.", "known_error": "These weren't themselves checked against measurements. In 356 oxide cells both constants were a median 2% above those of a method in VASP, whose static constant erred by about 25% against measured oxides. That one was 1.6 to 1.8 times too high for five of nine films with much La or Zr, and only 0.4 to 0.6 of the four highest measured constants, those of Nb₂O₅, SrTa₂O₆, LaLuO₃ and a bismuth borate.", "electronic_dielectric_constant": 4.27, "static_dielectric_constant": 13.0, "mean_born_charges_e": {"Ga": 2.8, "In": 3.16, "O": -2.07, "Zn": 2.11}}, "run_times": ["r²SCAN+rVV10 relaxation, perturbation theory with a field and Allen–Feldman sums in our DFT code (104 atoms): 654 s on 16 vCPUs (AMD EPYC)."]}